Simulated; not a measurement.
{"property": "hyperfine couplings of a paramagnetic defect, as ESR and ENDOR would see them", "host": "β-Ga₂O₃", "formula": "Ga2O3", "defect": "Fe on a site of Ga next to an interstitial H", "symbol": "Fe_Ga–H_i", "charge": 1, "spin_S": "5/2", "lies_on": "site 2 of Ga's 2 kinds (6 O at a mean 2.00 Å in the crystal)", "method": "Every coupling is calculated by DFT, and not measured, in the plane-wave PAW program VASP 6.6.1 (a patched build), with the tensors as in Szász, Hornos, Marsman and Gali (Phys. Rev. B 88, 075202). Each is under its method's name: the screened hybrid HSE06; DD-PBE0, an unscreened hybrid with a share of 1/ε∞ = 0.265 of exact exchange (with ε∞ from r²SCAN in our DFT code); the meta-GGA r²SCAN; or the GGA PBEsol. With less exact exchange a trapped carrier tends to spread further. The cell has 170 sites, on r²SCAN's lattice from our DFT code, with the Γ point alone, a cutoff of 405 eV and the PAW files Fe_pv, Ga_d_GW, H and O. The starting structure and the spin came from an earlier search over sites, shapes and spins, in r²SCAN and HSE06 in our DFT code. HSE06 relaxed it at that spin, aiming at forces under 0.05 eV/Å. Each method was then made self-consistent at that one structure and spin, from HSE06's orbitals. The contact term includes VASP's perturbative term for the core's polarisation at Fe and O, which VASP finds with a GGA's potential in every method. It leaves out the frozen core's polarisation at Ga. No zero-field splitting is given, since this method can't give one for spins on heavier atoms or on separate anions. The calculation is scalar-relativistic, with no spin–orbit coupling, and so has no g shift and no orbital term. It has no vibrations either. Nuclear spins, moments and abundances are from EasySpin's table, after Stone (IAEA INDC(NDS)-0658 and 0650).", "lab_check": "For transition-metal guests' own nuclei, the method missed its check against 28 measured couplings: HSE06's median error in a coupling's size was 39%, with 8 within 30%. DD-PBE0's was 39%, r²SCAN's 51% and PBEsol's 48%. Even the 16 d³ and d⁵ ions of V to Fe, which have little orbital moment, were all too small in size in HSE06, by 30 to 57%. The 5 d⁷ and d⁸ ions of Co, Ni and Cu, whose orbital term is left out, were all too large, by 15 to 216%. For nuclei other than transition-metal guests' own, the method passed its check against 73 measured couplings of 45 centres: HSE06's median error in a coupling's size was 7%, with 65 within 30%. DD-PBE0's was 7%, r²SCAN's 10% and PBEsol's 19%. HSE06's median error in 16 measured quadrupole couplings' sizes was 8%, and 58 of 71 centres had the point group of their source's model. Signs weren't checked, and many of the measured values were read from abstracts or from others' tables. Another 8 measured centres have no finished calculation.", "known_error": "In tests in HSE06 on a few centres, the largest coupling of the atom with the most spin changed by up to 7% in a cell twice as large (5 centres, in SiC, AlN, Si₃N₄ and HfO₂), by up to 3% with a higher cutoff and finer grids (9 centres), and by under 1% when relaxed further (10). In the first two of those tests, weaker couplings changed by up to 11% and 6%. All of those were at the Γ point. For five more centres in smaller cells of InGaZnO₄, In₂O₃ and ZnO, three of them at a mean-value point, the higher cutoff and finer grids changed none by over 4%. In narrower gaps the spin reaches further, and the errors are larger: for Se⁺ in Si, in PBEsol, 512 sites on a mesh changed the nearest Si's coupling by about 20%, and a weaker one by over a factor of two. Each PAW file was tested on a few small radicals or free ions, against all-electron X2C in PySCF in the same functional, with the coupling's operator by our own code. Each isotope below has VASP's error in a for the worst test with s-like spin, and for the worst with pure p or d spin, whose a comes from polarisation alone, where there was such a test. Those errors are percentages of the all-electron HSE06 value, and a positive one lies on the side away from zero. With p or d spin, much of r²SCAN's and PBEsol's difference from HSE06 in a is this error in the core's treatment, so b and the atoms' spins compare the functionals more fairly. The field gradients weren't tested in that way. Quadrupole couplings of B, Zn, Ga, Ge and In may be somewhat off. Searching 61 defects again, with three times the random moves, found a lower state at 7 of their 183 stable charges (4%).", "definitions": "Couplings are for H = S·A·I, with the state's whole spin S, and include the sign of the isotope's magnetic moment. The isotropic part a is the contact term. The axial part b is half of the dipolar principal value of largest size, so an axial tensor has a + 2b along its axis and a − b across it. At g = 2, 28.0 MHz splits a line by 1 mT. Vzz is the electric field gradient's principal value of largest size, and η is |Vxx − Vyy|/|Vzz|. In the methods other than HSE06, b and Vzz are from the principal values whose axes lie nearest to HSE06's. An atom's spin is the net spin, in electrons, of all the space that is nearer to it than to any other atom, so a vacancy's is shared among its neighbours. The parts by angular momentum are those within its PAW sphere, which misses much of a diffuse orbital and can take in some of a neighbour's. Places are in Å from the defect's middle. They and the axes are in the Cartesian frame of the primitive cell below. A small v is a vacancy.", "notes": ["Spin lies in the d shell of Fe. Except in high-spin d⁵ and octahedral d³, the missing orbital term can change its couplings by up to a factor of three, or even their sign."], "structure_in_HSE06": {"in_words": "One H lies between the sites, with 1 O at 1.05 Å. One Fe lies on a 6-fold site of Ga, with 6 O at 1.92 to 2.16 Å and 1 H at 2.49 Å. Those two atoms are 2.49 Å apart.", "atoms_as_element_x_y_z_spin": ["H -1.16 0.00 0.46 0.00", "Fe 1.16 0.00 -0.46 4.29", "O -1.00 0.00 -0.59 0.05", "O -1.40 0.00 1.85 0.00", "O 1.34 -1.53 -1.59 0.16", "O 1.34 1.53 -1.59 0.16", "O 2.99 0.00 0.27 0.12", "O 0.88 -1.53 0.99 0.07", "O 0.88 1.53 0.99 0.07", "Ga -1.96 1.60 -1.07 0.00", "Ga -1.96 -1.60 -1.07 0.00", "Ga -0.43 -1.55 2.31 0.00", "Ga -0.43 1.55 2.31 0.00", "O -3.22 -1.51 0.28 0.00", "O -3.22 1.52 0.28 0.00", "Ga -3.43 0.00 1.70 0.00"]}, "spin_on_all_atoms_by_element": {"HSE06": {"Fe": 4.29, "Ga": 0.03, "H": 0.0, "O": 0.67}, "DD-PBE0": {"Fe": 4.31, "Ga": 0.03, "H": 0.0, "O": 0.66}, "r²SCAN": {"Fe": 4.18, "Ga": 0.04, "H": 0.0, "O": 0.78}, "PBEsol": {"Fe": 4.04, "Ga": 0.06, "H": 0.0, "O": 0.9}}, "isotopes": {"⁵⁷Fe": {"I": "1/2", "γ/2π_MHz/T": 1.379, "natural_abundance_percent": 2.119, "tests_on_radicals": {"with pure d spin": {"all_electron_a_in_HSE06_MHz": -40.0, "VASP's_error_percent": {"HSE06": -3, "r²SCAN": 23, "PBEsol": 2}}}}, "¹H": {"I": "1/2", "γ/2π_MHz/T": 42.577, "natural_abundance_percent": 99.9885, "tests_on_radicals": {"with s-like spin": {"all_electron_a_in_HSE06_MHz": 1440, "VASP's_error_percent": {"HSE06": 0, "r²SCAN": 1, "PBEsol": 0}}}}, "¹⁷O": {"I": "5/2", "γ/2π_MHz/T": -5.774, "Q_barn": -0.0256, "natural_abundance_percent": 0.038, "tests_on_radicals": {"with s-like spin": {"all_electron_a_in_HSE06_MHz": -275, "VASP's_error_percent": {"HSE06": 3, "r²SCAN": 15, "PBEsol": 6}}, "with pure p spin": {"all_electron_a_in_HSE06_MHz": -58.8, "VASP's_error_percent": {"HSE06": 5, "r²SCAN": 69, "PBEsol": 19}}, "VASP's_error_in_b_in_HSE06_percent": 2}}, "⁶⁹Ga": {"I": "3/2", "γ/2π_MHz/T": 10.248, "Q_barn": 0.171, "natural_abundance_percent": 60.108, "tests_on_radicals": {"with s-like spin": {"all_electron_a_in_HSE06_MHz": 1783, "VASP's_error_percent": {"HSE06": -1, "r²SCAN": -3, "PBEsol": 0}}, "with pure p spin": {"all_electron_a_in_HSE06_MHz": -310, "VASP's_error_percent": {"HSE06": 22, "r²SCAN": 31, "PBEsol": 5}}, "VASP's_error_in_b_in_HSE06_percent": -2}}}, "about_the_shells": "No symmetry was imposed on the runs. The approximate point group has those of the crystal's operations that keep the nearby atoms within 0.07 Å (0.2 Å in a flexible network, if its bonds match), and the main spins and their couplings within 15%, in HSE06 or on a mesh if one was run. Spins and tensors are averaged over it, since the supercell and its k-point often have less symmetry than the defect. Where they split like nuclei by more than that, the group found is too low. A shell is the nuclei of one element that lie about as far from the defect's middle and whose principal values match within about 5% of the largest, by symmetry or by chance. Its values are their mean, and its place, neighbours and axis are those of one of them. Only the defect's own atoms, those with the most spin and the most strongly coupled are given, and none that lies nearly as close to the defect's image in the next cell. The values are for one frozen structure, whose spin can be gathered on fewer atoms than ESR finds. A real centre that hops or tunnels between like distortions shows their average, and one on another of the host's sites may differ.", "approximate_point_group": "Cs", "shells": [{"nucleus": "⁵⁷Fe", "count": 1, "role": "the defect's own and the one with the most spin in HSE06", "place_Å": "1.16 0.00 -0.46", "neighbours": "6 O at 1.92 to 2.16 Å", "spin_on_each_atom": {"HSE06": 4.294, "DD-PBE0": 4.307, "r²SCAN": 4.181, "PBEsol": 4.038}, "spin_in_its_sphere_in_HSE06": {"s": 0.014, "p": 0.025, "d": 4.215}, "isotropic_a_MHz": {"HSE06": -20.1, "DD-PBE0": -20.4, "r²SCAN": -15.8, "PBEsol": -15.6}, "core's_part_of_a_in_HSE06_MHz": -29.8, "axial_b_MHz": {"HSE06": -0.14, "DD-PBE0": -0.13, "r²SCAN": -0.17, "PBEsol": -0.21}, "principal_values_in_HSE06_MHz": [-20.4, -20.0, -19.9], "axis_of_b_in_HSE06": "0.91 0.00 -0.41"}, {"nucleus": "¹H", "count": 1, "role": "the defect's own", "place_Å": "-1.16 0.00 0.46", "from_the_nearest_atom_with_the_most_spin_Å": 2.49, "neighbours": "1 O at 1.05 Å", "spin_on_each_atom": {"HSE06": 0.002, "DD-PBE0": 0.002, "r²SCAN": 0.002, "PBEsol": 0.004}, "isotropic_a_MHz": {"HSE06": -0.19, "DD-PBE0": -0.19, "r²SCAN": -0.27, "PBEsol": -0.12}, "axial_b_MHz": {"HSE06": 4.54, "DD-PBE0": 4.55, "r²SCAN": 4.46, "PBEsol": 4.34}, "principal_values_in_HSE06_MHz": [8.9, -5.25, -4.22], "axis_of_b_in_HSE06": "0.92 0.00 -0.40"}, {"nucleus": "¹⁷O", "count": 1, "place_Å": "2.99 0.00 0.27", "from_the_nearest_atom_with_the_most_spin_Å": 1.97, "neighbours": "3 Ga at 1.87 to 2.10 Å and 1 Fe at 1.97 Å", "spin_on_each_atom": {"HSE06": 0.124, "DD-PBE0": 0.123, "r²SCAN": 0.138, "PBEsol": 0.148}, "spin_in_its_sphere_in_HSE06": {"s": 0.007, "p": 0.099}, "isotropic_a_MHz": {"HSE06": -11.6, "DD-PBE0": -11.7, "r²SCAN": -13.5, "PBEsol": -11.1}, "core's_part_of_a_in_HSE06_MHz": 3.37, "axial_b_MHz": {"HSE06": -3.51, "DD-PBE0": -3.49, "r²SCAN": -3.7, "PBEsol": -3.54}, "principal_values_in_HSE06_MHz": [-18.7, -8.34, -7.92], "axis_of_b_in_HSE06": "0.91 0.00 0.42", "quadrupole_coupling_eQVzz/h_MHz": {"HSE06": -2.46, "DD-PBE0": -2.45, "r²SCAN": -2.38, "PBEsol": -2.44}, "η_in_HSE06": 0.05}, {"nucleus": "¹⁷O", "count": 2, "place_Å": "1.34 -1.53 -1.59", "from_the_nearest_atom_with_the_most_spin_Å": 1.92, "neighbours": "2 Ga at 1.84 to 1.96 Å and 1 Fe at 1.92 Å", "spin_on_each_atom": {"HSE06": 0.157, "DD-PBE0": 0.155, "r²SCAN": 0.181, "PBEsol": 0.208}, "spin_in_its_sphere_in_HSE06": {"s": 0.008, "p": 0.124}, "isotropic_a_MHz": {"HSE06": -13.7, "DD-PBE0": -13.7, "r²SCAN": -16.1, "PBEsol": -13.2}, "core's_part_of_a_in_HSE06_MHz": 4.18, "axial_b_MHz": {"HSE06": -2.19, "DD-PBE0": -2.2, "r²SCAN": -2.14, "PBEsol": -1.85}, "principal_values_in_HSE06_MHz": [-18.0, -13.6, -9.37], "quadrupole_coupling_eQVzz/h_MHz": {"HSE06": 4.1, "DD-PBE0": 4.11, "r²SCAN": 3.75, "PBEsol": 3.52}, "η_in_HSE06": 0.66}, {"nucleus": "¹⁷O", "count": 2, "place_Å": "0.88 1.53 0.99", "from_the_nearest_atom_with_the_most_spin_Å": 2.13, "neighbours": "3 Ga at 1.86 to 2.08 Å and 1 Fe at 2.13 Å", "spin_on_each_atom": {"HSE06": 0.07, "DD-PBE0": 0.069, "r²SCAN": 0.078, "PBEsol": 0.086}, "spin_in_its_sphere_in_HSE06": {"s": 0.006, "p": 0.055}, "isotropic_a_MHz": {"HSE06": -9.4, "DD-PBE0": -9.39, "r²SCAN": -10.8, "PBEsol": -9.89}, "core's_part_of_a_in_HSE06_MHz": 1.78, "axial_b_MHz": {"HSE06": -2.55, "DD-PBE0": -2.54, "r²SCAN": -2.67, "PBEsol": -2.59}, "principal_values_in_HSE06_MHz": [-14.5, -6.93, -6.79], "axis_of_b_in_HSE06": "-0.04 0.78 0.62", "quadrupole_coupling_eQVzz/h_MHz": {"HSE06": -2.65, "DD-PBE0": -2.64, "r²SCAN": -2.55, "PBEsol": -2.59}, "η_in_HSE06": 0.32}, {"nucleus": "¹⁷O", "count": 1, "place_Å": "-1.00 0.00 -0.59", "from_the_nearest_atom_with_the_most_spin_Å": 2.16, "neighbours": "1 H at 1.05 Å, 2 Ga at 1.93 Å and 1 Fe at 2.16 Å", "spin_on_each_atom": {"HSE06": 0.048, "DD-PBE0": 0.048, "r²SCAN": 0.054, "PBEsol": 0.06}, "spin_in_its_sphere_in_HSE06": {"s": 0.006, "p": 0.037}, "isotropic_a_MHz": {"HSE06": -9.72, "DD-PBE0": -9.67, "r²SCAN": -11.2, "PBEsol": -11.2}, "core's_part_of_a_in_HSE06_MHz": 1.17, "axial_b_MHz": {"HSE06": -2.12, "DD-PBE0": -2.11, "r²SCAN": -2.21, "PBEsol": -2.19}, "principal_values_in_HSE06_MHz": [-13.9, -7.62, -7.59], "axis_of_b_in_HSE06": "1.00 0.00 0.00", "quadrupole_coupling_eQVzz/h_MHz": {"HSE06": 2.01, "DD-PBE0": 2.02, "r²SCAN": 2.03, "PBEsol": 1.89}, "η_in_HSE06": 0.84}, {"nucleus": "⁶⁹Ga", "count": 2, "place_Å": "0.91 -1.53 -3.38", "from_the_nearest_atom_with_the_most_spin_Å": 3.31, "neighbours": "4 O at 1.83 to 1.85 Å", "spin_on_each_atom": {"HSE06": 0.006, "DD-PBE0": 0.006, "r²SCAN": 0.007, "PBEsol": 0.01}, "spin_in_its_sphere_in_HSE06": {"s": 0.002, "p": 0.003, "d": 0.003}, "isotropic_a_MHz": {"HSE06": 5.84, "DD-PBE0": 5.71, "r²SCAN": 7.35, "PBEsol": 10.1}, "axial_b_MHz": {"HSE06": 0.85, "DD-PBE0": 0.84, "r²SCAN": 0.9, "PBEsol": 1.04}, "principal_values_in_HSE06_MHz": [7.53, 5.25, 4.72], "axis_of_b_in_HSE06": "0.23 0.07 0.97", "quadrupole_coupling_eQVzz/h_MHz": {"HSE06": 14.9, "DD-PBE0": 15.0, "r²SCAN": 14.6, "PBEsol": 14.8}, "η_in_HSE06": 0.46}, {"nucleus": "⁶⁹Ga", "count": 2, "place_Å": "1.03 -3.06 -0.40", "from_the_nearest_atom_with_the_most_spin_Å": 3.06, "neighbours": "6 O at 1.93 to 2.08 Å", "spin_on_each_atom": {"HSE06": 0.003, "DD-PBE0": 0.003, "r²SCAN": 0.004, "PBEsol": 0.006}, "spin_in_its_sphere_in_HSE06": {"s": 0.001, "p": 0.002, "d": 0.001}, "isotropic_a_MHz": {"HSE06": 3.81, "DD-PBE0": 3.77, "r²SCAN": 4.91, "PBEsol": 7.3}, "axial_b_MHz": {"HSE06": 0.74, "DD-PBE0": 0.74, "r²SCAN": 0.75, "PBEsol": 0.8}, "principal_values_in_HSE06_MHz": [5.3, 3.21, 2.93], "axis_of_b_in_HSE06": "0.07 0.99 -0.15", "quadrupole_coupling_eQVzz/h_MHz": {"HSE06": 9.29, "DD-PBE0": 9.34, "r²SCAN": 8.82, "PBEsol": 8.65}, "η_in_HSE06": 0.34}], "agreement_between_methods": {"about": "Each is against HSE06. The overlap is 1 − Σ|s − s′|/Σ(|s| + |s′|) over all atoms, and is 1 where their spins are the same. The counts and the mean are over the shells above that have a principal value of 5 MHz or more in HSE06, and the mean is of the changes' sizes, in the principal value whose axis lies nearest to that of HSE06's largest. DD-PBE0 has nearly HSE06's share of exact exchange in this host, so their agreement is little test.", "DD-PBE0": {"overlap_of_the_atoms'_spins": 1.0, "shells_with_the_same_sign_of_a": "8 of 8", "same_strongest_shell": true, "mean_change_in_the_largest_principal_value_percent": 1}, "r²SCAN": {"overlap_of_the_atoms'_spins": 0.98, "shells_with_the_same_sign_of_a": "8 of 8", "same_strongest_shell": false, "mean_change_in_the_largest_principal_value_percent": 14}, "PBEsol": {"overlap_of_the_atoms'_spins": 0.95, "shells_with_the_same_sign_of_a": "8 of 8", "same_strongest_shell": false, "mean_change_in_the_largest_principal_value_percent": 22}}, "host_crystal": {"space_group": "C2/m", "primitive_cell_Å": ["0.0000 3.0398 0.0000", "-1.3888 0.0000 5.6410", "6.1283 -1.5199 0.0022"], "supercell_matrix": [[-2, -2, -1], [-4, 1, 0], [1, -1, -2]], "nearest_image_Å": 12.6}, "run_times": ["a rough start in PBEsol or PBEsol+U, an HSE06 relaxation, and the couplings in HSE06 and then in the three other methods, in VASP (171 atoms): 7,845 s on 32 vCPUs (Intel Xeon)."]}